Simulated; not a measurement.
{"reaction": "RhCl(cod) → Rh(cod) + Cl", "what": "Loss of Cl from chloro(1,5-cyclooctadiene)rhodium as a radical, in the gas", "ligands": {"cod": "1,5-cyclooctadiene"}, "about": "Each species is calculated as one uncharged molecule in vacuum, in its lowest form found, whatever its form in a real solid, liquid or vapour. Molecules are chosen to fill series, and some have never been made.", "series": ["Loss of X from Rh(cod)X as a radical, in the gas"], "method": {"program": "The DFT code, in Gaussian basis sets, with all electrons and scalar relativity (X2C).", "structures": "Shapes, conformers and spins were searched with the learned potential OrbMol-v2. The lowest few of each spin were then relaxed in PBE0-D3(BJ), which also gave the harmonic vibrations. That used x2c-TZVPPall on C and H, and the energies' basis on other atoms.", "energies": "Single points on those structures, each with a search for lower electronic states, in x2c-TZVPPall (quadruple zeta from K on) with added diffuse functions, and with no counterpoise correction. Open shells are unrestricted, and so is a singlet where that lowers it. Each species has the spin that is lowest in ωB97M-V, which is the main method. ωB97M(2) is a double hybrid. Its second-order term can fail badly for a partly filled d shell, above all in the first row.", "CCSD(T)": "On restricted Hartree–Fock orbitals, in x2c-TZVPPall, plus MP2's change on going to x2c-QZVPPall with added diffuse functions. Hf to Hg instead have cc-pwCVTZ-PP and cc-pwCVQZ-PP, with core potentials. The valence is correlated, with any shells just under it, and the rest is frozen. It isn't extrapolated to a complete basis.", "thermal_terms": "An ideal gas at 1 bar, of rigid rotors with PBE0-D3(BJ)'s unscaled harmonic vibrations. The entropy of modes under about 100 cm⁻¹ is damped by Grimme's formula. Only one conformer counts, so entropies and free energies of floppy molecules are rough. All the methods share these terms, and the spin–orbit shift.", "charges_and_bond_orders": "Intrinsic charges and spin populations come from the DFT code's own form of intrinsic atomic orbitals, and bond orders are Wiberg–Mayer indices in similar orbitals.", "spin_orbit_coupling": "Its shift is that of self-consistent two-component PBE0, in a triple-zeta basis with spin–orbit core potentials on heavy atoms. A light degenerate radical has its first-order lowering instead, and a free F, Cl or Br atom has its hydride's shift plus that lowering (an atom's from the DFT code's built-in PBE atom)."}, "check_against_measurements": "This reaction counts as unchecked, as the check had too few cases like it. On 30 measured transition metals' bond enthalpies (nearly all to F, Cl or methyl, and none of them to Zr or Hf), ωB97M-V is off by a mean of 18 kJ/mol (4.8%), and passes the marks that were set beforehand.", "check_of_the_search": "Of 139 random reactions that were searched again, with 2.5 times the effort and other random starts, 0 of 263 species and 2 of 32 saddles came out over 4 kJ/mol lower. The largest fall in a barrier was 41 kJ/mol (13%). The reaction enthalpies moved by a mean of 0.1 kJ/mol (0.04%). That leaves out 1 whose repeat hadn't ended.", "products_less_reactants": {"enthalpy_at_298_K_kJ_per_mol": {"ωB97M-V": 395.7, "PBE0-D3(BJ)": 397.4, "r²SCAN-D4": 412.1, "ωB97M(2)": 410.3, "CCSD(T)": 402.1}, "agreement": "The 5 values agree on its sign. They span 16 kJ/mol, or 4% of ωB97M-V's.", "its_parts_kJ_per_mol": {"ωB97M-V electronic energy": 406.5, "spin–orbit shift": -3.7, "PBE0-D3(BJ) zero-point energy": -9.7, "heating to 298 K": 2.6}, "PBE0-D3(BJ)_entropy_at_298_K_J_per_mol_K": 134, "ωB97M-V_Gibbs_energy_at_1_bar_kJ_per_mol": {"298 K": 356, "500 K": 327, "700 K": 298}, "D3(BJ)_dispersion's_part_of_PBE0's_value_kJ_per_mol": 8.6}, "the_broken_bond_in_PBE0-D3(BJ)": {"ligand": "Cl", "distances_Å": {"Rh–Cl": 2.269}, "bond_order": 0.54, "relaxed_force_constant_N_per_m": 190, "ligand's_intrinsic_charge_e": -0.56, "ligand's_Bader_charge_e": -0.6, "electronic_energy_to_part_the_unrelaxed_fragments_kJ_per_mol": 418, "their_relaxation_afterwards_kJ_per_mol": {"the rest": -10, "the ligand": 0}}, "ceilings_on_the_rate": {"method": "A rough ceiling, as no path was searched: the equilibrium constant, times the rate at which the two products would rejoin if every collision of hard spheres 5 Å across did so, and at most kT/h. A barrier to rejoining, a change of spin or the need to line up makes the real rate lower, perhaps by powers of ten. It's the forward rate alone, in the high-pressure limit, so a small molecule at a reactor's pressure can be far slower, and a surface far faster. The rates aren't checked against measurements, and an error of 10 kJ/mol changes one 8-fold at 300 °C. The methods share their entropies, whose error can be tenfold too, and isn't in the spread.", "200 °C": {"log10_of_the_rate_per_s": {"ωB97M-V": -26.7, "PBE0-D3(BJ)": -26.9, "r²SCAN-D4": -28.5, "ωB97M(2)": -28.3, "CCSD(T)": -27.4}, "spread_across_methods_in_powers_of_ten": 1.8, "in_ωB97M-V": {"set_by": "the products' parting", "ΔH_kJ_per_mol": 396, "log10_of_the_prefactor_of_exp(−ΔH/RT)_per_s": 17.1}}, "300 °C": {"log10_of_the_rate_per_s": {"ωB97M-V": -19.1, "PBE0-D3(BJ)": -19.2, "r²SCAN-D4": -20.6, "ωB97M(2)": -20.4, "CCSD(T)": -19.6}, "spread_across_methods_in_powers_of_ten": 1.5, "in_ωB97M-V": {"set_by": "the products' parting", "ΔH_kJ_per_mol": 397, "log10_of_the_prefactor_of_exp(−ΔH/RT)_per_s": 17.1}}, "400 °C": {"log10_of_the_rate_per_s": {"ωB97M-V": -13.7, "PBE0-D3(BJ)": -13.8, "r²SCAN-D4": -15.0, "ωB97M(2)": -14.8, "CCSD(T)": -14.2}, "spread_across_methods_in_powers_of_ten": 1.3, "in_ωB97M-V": {"set_by": "the products' parting", "ΔH_kJ_per_mol": 397, "log10_of_the_prefactor_of_exp(−ΔH/RT)_per_s": 17.1}}}, "species": [{"species": "RhCl(cod)", "name": "chloro(1,5-cyclooctadiene)rhodium", "formula": "C8H12ClRh", "spin": "singlet", "spins_tried": ["singlet", "triplet"], "starts_relaxed": {"by the learned potential": 46, "by DFT, until clearly higher": 2}, "in_PBE0-D3(BJ)": {"bonds_to_the_centre": [{"ligand": "Cl", "count": 1, "distances_Å": {"Rh–Cl": 2.269}, "bond_order": 0.54, "relaxed_force_constant_N_per_m": 190, "ligand's_intrinsic_charge_e": -0.56}, {"ligand": "cod", "count": 1, "binds": "by 4 of its 4 possible donor atoms", "distances_Å": {"Rh–C": [2.048, 2.052, 2.092, 2.118]}, "sum_of_those_bonds'_orders": 2.27, "ligand's_intrinsic_charge_e": -0.03}], "angles_degrees": {"Cl–Rh–cod": [142]}, "centre's_charge_e": {"intrinsic": 0.58, "Bader": 0.53}, "dipole_moment_D": 5.31, "highest_filled_level_eV": -6.53, "orbital_gap_eV": 4.46, "zero_point_energy_kJ_per_mol": 484.4, "entropy_at_298_K_J_per_mol_K": 411, "strongest_harmonic_infrared_bands_[cm⁻¹,km/mol]": [[314, 27], [3026, 67], [3072, 60], [3112, 39], [3134, 22]], "atoms_Å": "Rh 0.000 0.000 0.000; Cl 1.674 -0.819 1.295; C 0.006 2.920 -0.471; C -1.371 2.520 -1.006; C -1.698 1.087 -0.649; C -1.459 0.003 -1.500; C -0.806 0.089 -2.856; C 0.482 0.914 -2.824; C 1.165 0.825 -1.475; C 0.960 1.759 -0.425; H 0.436 3.741 -1.058; H -0.098 3.298 0.548; H -2.132 3.182 -0.591; H -1.419 2.647 -2.089; H -2.453 0.953 0.123; H -2.057 -0.894 -1.337; H -0.569 -0.929 -3.171; H -1.506 0.485 -3.601; H 0.281 1.961 -3.060; H 1.165 0.555 -3.596; H 2.110 0.290 -1.458; H 1.771 1.861 0.291"}}, {"species": "Rh(cod)", "name": "(1,5-cyclooctadiene)rhodium", "formula": "C8H12Rh", "spin": "doublet", "⟨S²⟩_in_ωB97M-V": 0.755, "spins_tried": ["doublet", "quartet"], "starts_relaxed": {"by the learned potential": 46, "by DFT, until clearly higher": 3}, "in_PBE0-D3(BJ)": {"bonds_to_the_centre": [{"ligand": "cod", "count": 1, "binds": "by 4 of its 4 possible donor atoms", "distances_Å": {"Rh–C": [2.103, 2.104, 2.114, 2.114]}, "sum_of_those_bonds'_orders": 2.13, "ligand's_intrinsic_charge_e": -0.33}], "centre's_charge_e": {"intrinsic": 0.33, "Bader": 0.21}, "centre's_intrinsic_spin_population": 0.81, "dipole_moment_D": 0.4, "highest_filled_level_eV": -4.47, "orbital_gap_eV": 3.42, "zero_point_energy_kJ_per_mol": 474.7, "entropy_at_298_K_J_per_mol_K": 380, "strongest_harmonic_infrared_bands_[cm⁻¹,km/mol]": [[3010, 93], [3062, 80], [3096, 35], [3113, 35], [3131, 55]], "atoms_Å": "Rh 0.000 0.000 0.000; C 2.752 0.582 0.831; C 1.909 1.163 1.984; C 0.442 0.798 1.907; C -0.519 1.597 1.267; C -0.225 2.876 0.525; C 0.980 2.790 -0.433; C 1.177 1.416 -1.039; C 2.004 0.435 -0.469; H 3.103 -0.412 1.118; H 3.654 1.194 0.697; H 2.321 0.809 2.931; H 2.005 2.251 2.006; H 0.081 0.111 2.671; H -1.553 1.482 1.590; H -0.075 3.708 1.225; H -1.118 3.128 -0.052; H 1.893 3.085 0.087; H 0.843 3.522 -1.232; H 0.975 1.332 -2.105; H 2.393 -0.333 -1.137"}}, {"species": "Cl", "name": "chlorine atom", "formula": "Cl", "smiles": "[Cl]", "spin": "doublet", "⟨S²⟩_in_ωB97M-V": 0.752}], "run_times": ["search over shapes, conformers and spins, with the learned potential OrbMol-v2, 2 runs (21 to 22 atoms): 115 to 129 s each on 4 vCPUs (AMD EPYC).", "PBE0-D3(BJ) relaxations and vibrations, in the DFT code, 2 runs (21 to 22 atoms): 564 to 602 s each on 8 vCPUs (AMD EPYC).", "single points in four functionals, with PBE0's charges and bond orders, in the DFT code, 2 runs (21 to 22 atoms): 343 to 1,274 s each on 8 vCPUs (AMD EPYC, Intel Xeon).", "PBE0-D3(BJ) relaxations and vibrations, in the DFT code (1 atoms): 5 s on 4 vCPUs (Intel Xeon).", "single points in four functionals, with PBE0's charges and bond orders, in the DFT code (1 atoms): 7 s on 4 vCPUs (Intel Xeon).", "PBE0 single points without and with spin–orbit coupling, in the DFT code, 2 runs (21 to 22 atoms): 33 to 114 s each on 8 vCPUs (AMD EPYC).", "CCSD(T) in a triple-zeta basis, and MP2 in a quadruple-zeta one, in the DFT code, 2 runs (21 to 22 atoms): 30 to 117 s each on one H200.", "PBE0 single points without and with spin–orbit coupling, in the DFT code (2 atoms): 3 s on 4 vCPUs (AMD EPYC).", "CCSD(T) in a triple-zeta basis, and MP2 in a quadruple-zeta one, in the DFT code (1 atoms): 4 s on 4 vCPUs (AMD EPYC).", "PBE0-D3(BJ) single points of the two unrelaxed fragments, in the DFT code (21 atoms): 19 s on 8 vCPUs (AMD EPYC)."]}